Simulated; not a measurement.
{"formula": "Y4SeS3", "space_group": "P6_3/mmc", "property": "relaxed structure and formation energy", "method": {"name": "r²SCAN", "program": "dft", "known_error": "On compounds other than oxides and halides in our tests, it missed measured formation enthalpies by 0.06 eV per atom and volumes by 1.6% on average. Its competing phases and elements may have used any of our builds. Put on one zero, their energies agreed within 0.13 meV per atom in nine of ten, but about one magnetic run in fifty ended in another state."}, "notes": ["A learned potential took the relaxation's first steps, and DFT finished it. No distortion of lower symmetry was looked for, except any that an order of spins or orbitals brings, so the crystal may be unstable against one.", "The hull is built from a list of measured and predicted phases of these elements, in the same method. Most of those were relaxed by a learned potential and then loosely by DFT, which in a few left the potential's cell as it was.", "In our tests the cohesive energies of 22 transition metals missed by 0.4 eV per atom on average, and a compound carries its elements' errors in proportion.", "The states at the Fermi level are averaged over about 0.1 eV.", "A label such as Y1 counts that element's sites, in the structure's order.", "The formation energy is relative to hcp Y (ferromagnetic in r²SCAN, unlike the real metal; the moments lower that metal by about 40 meV per Y atom), trigonal Se and orthorhombic S₈.", "Our list of phases has no other structure of this formula, so none was compared."], "values": {"formation_energy_eV_per_atom": -2.21, "energy_above_hull_meV_per_atom": 0, "cohesive_energy_eV_per_atom": 5.69, "band_gap_eV": 0.0, "states_at_fermi_level_per_eV_per_atom": 0.36, "unenhanced_sommerfeld_coefficient_mJ_per_K2_per_mol_of_atoms": 0.85, "density_g_per_cm3": 5.04, "volume_Å3_per_atom": 21.87, "magnetic_order": "none", "dimensions_of_bonding": 3, "is_polar": false, "nearest_neighbours_Å": {"Y–S": 2.72, "Y–Se": 2.94}, "neighbours": {"Y1": "3 S at 2.72 Å and 3 Se at 2.94 Å [YS₃Se₃ octahedron, angles 83 to 92°]", "Y2": "6 S (3 at 2.72 and 3 at 2.82 Å) [YS₆ octahedron]", "Se": "6 Y at 2.94 Å", "S1": "6 Y at 2.82 Å", "S2": "6 Y at 2.72 Å"}, "shortest_distances_of_other_pairs_Å": {"Y–Y": 3.77}, "lowest_mixture_of_other_formulas": [{"formula": "YS", "space_group": "Fm-3m", "share_of_atoms": 0.5, "formation_energy_eV_per_atom": -2.264, "structure_is_from": "the Materials Project"}, {"formula": "Y2SeS", "space_group": "R3m", "share_of_atoms": 0.5, "formation_energy_eV_per_atom": -2.153, "structure_is_from": "Alexandria"}], "energy_above_that_mixture_meV_per_atom": -2}, "structure": {"cell": {"a": 3.913, "c": 26.396}, "sites": [["Y", "4e", 0, 0, 0.1785], ["Y", "4f", "1/3", "2/3", 0.0637], ["Se", "2c", "1/3", "2/3", 0.25], ["S", "2a", 0, 0, 0], ["S", "4f", "1/3", "2/3", 0.6211]], "relaxed_in": "r²SCAN", "before_relaxation": {"source": "a calculated one from the Alexandria database", "space_group": "P6_3/mmc", "cell": {"a": 3.923, "c": 26.486}, "sites": [["Y", "4e", 0, 0, 0.1784], ["Y", "4f", "1/3", "2/3", 0.0633], ["Se", "2c", "1/3", "2/3", 0.25], ["S", "2a", 0, 0, 0], ["S", "4f", "1/3", "2/3", 0.6209]]}}, "notes_on_the_results": {"notes": ["Through its 3 Se and 3 S, Y1 shares a face with 1 Y, edges with 9 Y, and corners with 9 Y (Y–Se/S–Y 135 to 180°). Through its 6 S, Y2 shares edges with 12 Y, and corners with 6 Y (Y–S–Y 180°).", "The relaxed crystal is itself among the listed phases, one from Alexandria.", "No lower state came from starting with parallel spins."]}, "run_times": {"relaxation_and_ground_state": ["The learned potential PET-MAD, first guess at the structure, which DFT may not use (16 atoms): 14 s on 4 vCPUs (Intel Xeon).", "r²SCAN single point, 5 runs (16 atoms): from 17 s (36 k-points, spin-polarised) to 27 s (338 k-points) on 4 vCPUs (AMD EPYC), summing to 1.8 min.", "r²SCAN relaxation (16 atoms, 200 k-points, 5 steps): 12 s on 16 vCPUs (AMD EPYC).", "r²SCAN single point with band energies (16 atoms, 200 k-points, bands at 90 k-points): 12 s on 16 vCPUs (AMD EPYC).", "Together these used 14 vCPU-minutes."]}}